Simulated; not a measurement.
{"formula": "Hf2ZrN4", "space_group": "Cmcm", "property": "phonon spectrum", "method": {"name": "harmonic phonons by finite displacements in r²SCAN", "program": "The DFT code for the forces and phonopy 4.13 for the interpolation, with our own scripts for the force constants and sums", "known_error": "In our tests of r²SCAN on insulators without moments, the highest optical frequency at Γ, without any longitudinal shift, was typically 1.3% from the measured one (91 crystals) and the entropy at 298 K 1.2% (62), with nine in ten within about 6 and 4%, but one soft polar mode was 30% too low."}, "notes": ["The force constants are from frozen waves at 14 distinct wavevectors, on a superlattice that is at least 12 Å across.", "The LO–TO splitting is from Born charges and ε∞ found by perturbation theory with r²SCAN.", "The optical frequencies at Γ are without the shift of the longitudinal modes.", "The sums over the modes are given whether or not the crystal survives to each temperature, and leave out anharmonicity and thermal expansion.", "An instability between the calculated wavevectors could be missed, as could a weak one to a uniform strain.", "The Debye temperature is that of a Debye spectrum with the same mean frequency, and can lie far from the usual one, which rests on the sound waves.", "The dispersion's lines are in the reciprocal axes of the conventional cell, and run from Γ up to the wave that doubles the primitive cell. A point with * is interpolated, which is least sure for the lowest branches, and can make a real mode imaginary. At ζ = 0 the longitudinal modes have their shift for that direction.", "Wavevectors q are in the reciprocal axes of the conventional cell. After ≡ comes the shortest equivalent one.", "The values leave out spin–orbit coupling."], "caution": "The crystal's structure or ground state is in some doubt; see the notes after the results.", "structure": {"cell": {"a": 3.105, "b": 10.362, "c": 10.425}, "sites": [["Hf", "8f", 0, 0.3684, 0.0726], ["Zr", "4c", 0, 0.1151, 0.25], ["N", "4a", 0, 0, 0], ["N", "4c", 0, 0.4726, 0.25], ["N", "8f", 0, 0.27, 0.6205]], "relaxed_in": "r²SCAN", "starting_structure": "a calculated one from the Open Quantum Materials Database"}, "values": {"has_imaginary_modes": false, "highest_frequency_cm-1": 736, "optical_frequencies_at_gamma_cm-1": [47, 48, 89, 92, 94, 98, 136, 141, 142, 168, 183, 189, 225, 232, 258, 263, 273, 285, 296, 367, 402, 421, 430, 432, 450, 450, 470, 470, 522, 528, 545, 557, 558, 592, 642, 689, 703, 716, 718], "highest_longitudinal_frequency_at_gamma_cm-1": 728, "frequencies_at_zone_boundary_cm-1": {"q = (0, 0, 1/2)": [36, 36, 54, 54, 88, 88, 89, 89, 96, 96, 145, 145, 175, 175, 204, 204, 265, 265, 279, 279, 282, 282, 414, 414, 416, 416, 463, 463, 467, 467, 525, 525, 548, 548, 553, 553, 651, 651, 695, 695, 720, 720], "q = (1, 0, 1/2) ≡ (0, 1, 1/2)": [64, 64, 82, 82, 84, 84, 93, 93, 100, 100, 129, 129, 178, 178, 230, 230, 238, 238, 308, 308, 374, 374, 395, 395, 401, 401, 410, 410, 452, 452, 515, 515, 521, 521, 543, 543, 670, 670, 692, 692, 736, 736], "q = (1, 0, 0) ≡ (0, 1, 0)": [64, 65, 66, 75, 89, 90, 95, 96, 102, 104, 127, 132, 176, 188, 204, 210, 251, 261, 280, 328, 370, 379, 381, 393, 398, 407, 420, 435, 451, 451, 479, 508, 516, 525, 539, 573, 651, 686, 691, 692, 734, 736], "q = (1/2, 1/2, 1/2)": [82, 82, 112, 112, 133, 133, 138, 138, 149, 149, 186, 186, 214, 214, 247, 247, 305, 305, 312, 312, 413, 413, 441, 441, 470, 470, 502, 502, 515, 515, 552, 552, 560, 560, 583, 583, 595, 595, 643, 643, 712, 712], "q = (1/2, 1/2, 0)": [94, 97, 99, 107, 115, 123, 138, 141, 166, 168, 176, 184, 212, 215, 242, 254, 290, 299, 314, 326, 402, 416, 442, 443, 443, 490, 495, 507, 520, 521, 548, 555, 555, 562, 581, 582, 588, 609, 639, 645, 706, 717]}, "dispersion_cm-1": {"(ζ, 0, 0)": {"ζ = 0": [0, 0, 0, 47, 47, 89, 92, 94, 98, 136, 141, 142, 168, 183, 189, 225, 232, 258, 263, 285, 296, 367, 402, 421, 430, 432, 450, 450, 470, 470, 522, 526, 545, 557, 558, 592, 642, 653, 689, 703, 716, 718], "ζ = 1/2": [71, 89, 109, 116, 135, 136, 138, 142, 145, 156, 176, 193, 206, 214, 247, 254, 290, 301, 311, 328, 401, 417, 432, 449, 467, 485, 490, 501, 520, 521, 545, 546, 554, 574, 576, 576, 599, 600, 639, 650, 706, 717], "ζ = 1": [64, 65, 66, 75, 89, 90, 95, 96, 102, 104, 127, 132, 176, 188, 204, 210, 251, 261, 280, 328, 370, 379, 381, 393, 398, 407, 420, 435, 451, 451, 479, 508, 516, 525, 539, 573, 651, 686, 691, 692, 734, 736]}, "(0, ζ, 0)": {"ζ = 0": [0, 0, 0, 47, 47, 89, 92, 94, 98, 136, 141, 142, 168, 183, 189, 226, 232, 258, 273, 285, 296, 367, 387, 402, 430, 432, 450, 450, 470, 470, 522, 528, 545, 553, 557, 592, 627, 663, 689, 703, 716, 728], "ζ = 1/2": [49, 57, 59, 78, 81, 92, 95, 98, 100, 109, 112, 146, 148, 179, 201, 231, 242, 274, 283, 312, 318, 358, 395, 402, 406, 427, 429, 430, 451, 471, 512, 520, 526, 536, 544, 584, 642, 679, 691, 691, 729, 731], "ζ = 1": [64, 65, 66, 75, 89, 90, 95, 96, 102, 104, 127, 132, 176, 188, 204, 210, 251, 261, 280, 328, 370, 379, 381, 393, 398, 407, 420, 435, 451, 451, 479, 508, 516, 525, 539, 573, 651, 686, 691, 692, 734, 736]}, "(0, 0, ζ)": {"ζ = 0": [0, 0, 0, 47, 57, 89, 92, 94, 98, 136, 141, 142, 182, 183, 189, 225, 232, 263, 273, 282, 285, 296, 402, 421, 429, 432, 450, 450, 470, 470, 522, 528, 541, 545, 557, 558, 642, 658, 689, 703, 718, 720], "ζ = 1/4*": [21, 31, 45, 48, 60, 89, 91, 95, 98, 118, 138, 152, 179, 179, 191, 215, 248, 269, 275, 277, 284, 293, 405, 417, 423, 425, 455, 457, 468, 471, 523, 527, 542, 548, 554, 557, 645, 656, 691, 700, 719, 720], "ζ = 1/2": [36, 36, 54, 54, 88, 88, 89, 89, 96, 96, 145, 145, 175, 175, 204, 204, 265, 265, 279, 279, 282, 282, 414, 414, 416, 416, 463, 463, 467, 467, 525, 525, 548, 548, 553, 553, 651, 651, 695, 695, 720, 720]}}, "density_of_states": {"bin_width_cm-1": 40, "percent_of_modes": [0, 3, 11, 10, 7, 6, 4, 6, 1, 3, 7, 8, 6, 9, 5, 2, 5, 6, 1]}, "mean_frequency_cm-1": 362, "mean_frequency_by_element_cm-1": {"Hf": 154, "Zr": 193, "N": 508}, "debye_temperature_of_the_mean_frequency_K": 694, "widest_gap_cm-1": 0, "zero_point_energy_meV_per_atom": 67.3, "vibrational_free_energy_meV_per_atom": {"50 K": 67, "100 K": 65, "200 K": 56, "298 K": 39, "600 K": -48, "1000 K": -219}, "vibrational_entropy_J_per_K_mol_atoms": {"50 K": 1.4, "100 K": 5.2, "200 K": 13.0, "298 K": 19.8, "600 K": 34.7, "1000 K": 46.8}, "isochoric_heat_capacity_J_per_K_mol_atoms": {"50 K": 3.3, "100 K": 8.0, "200 K": 14.8, "298 K": 18.9, "600 K": 23.1, "1000 K": 24.2}, "isochoric_specific_heat_at_298_K_J_per_g_K": 0.262, "mean_on_site_force_constant_N_per_m": {"Hf": 305, "Zr": 252, "N": 227}, "rms_displacement_along_one_axis_at_298_K_Å": {"Hf": 0.056, "Zr": 0.065, "N": 0.066}, "rms_displacement_along_one_axis_at_0_K_Å": {"Hf": 0.027, "Zr": 0.035, "N": 0.052}, "rms_displacement_by_axis_at_298_K_Å": {"Hf": {"a": 0.053, "b": 0.054, "c": 0.059}, "Zr": {"a": 0.059, "b": 0.062, "c": 0.073}, "N": {"a": 0.061, "b": 0.063, "c": 0.072}}}, "ground_state": {"method": "r²SCAN", "program": "dft", "energy_above_hull_meV_per_atom": 0, "magnetic_order": "none"}, "notes_on_the_results": {"notes": ["The zone's boundary is listed only where a wave doubles the cell. The softest mode there has 84% of its kinetic energy on Hf, and moves the atoms mostly along a. Hf moves furthest.", "The spectrum has no gap wider than 6 cm⁻¹.", "The remaining notes are on the crystal's structure and ground state.", "In r²SCAN, a gap as narrow as this crystal's is often half the real one, or less."]}, "run_times": {"this_property": ["r²SCAN single point, 74 runs: from 39 s (14 atoms, 320 k-points) to 9.6 min (56 atoms, 80 k-points) on 4 vCPUs, summing to 4.6 h.", "r²SCAN single point, 28 runs: from 23 s (14 atoms, 320 k-points) to 6.3 min (56 atoms, 80 k-points) on 16 vCPUs, summing to 43 min.", "r²SCAN single point, 33 runs: from 4 s (28 atoms, 160 k-points) to 6 s (56 atoms, 80 k-points) on one H100 GPU, summing to 2.8 min.", "r²SCAN DFPT permittivity and Born charges with their ground state (14 atoms, 240 k-points, further k-points of its own for the field's response): 4.7 min on 4 vCPUs (Intel Xeon 6975P-C).", "phonopy, phonon spectrum and thermal properties from given force constants (14 atoms): 6 s on 4 vCPUs (AMD EPYC).", "phonopy, phonon density of states from given force constants (14 atoms): 4 s on 4 vCPUs (AMD EPYC).", "phonopy, phonon dispersion from given force constants (14 atoms): 2 s on 4 vCPUs (Intel Xeon).", "Together these used 30 vCPU-hours and 2.8 min of an H100."]}}